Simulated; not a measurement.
{"what": "Modifying a surface, as before an etch: O replaced by 2 Br, on bare MgO(100)", "coverage": "4 exchanges in the cell, which is 2.8 per nm², or 1/4 for each (1×1) cell of the unreconstructed face", "series": "The coverage changes, through 1, 4 and 8 in the cell.", "method": "Plane-wave PAW DFT in our DFT code, with a smooth cutoff centred on 570 eV, a Γ-centred 2×2 mesh, a dipole correction, and Gaussian smearing of 0.02 eV, extrapolated to zero. Slabs and gases were relaxed in r²SCAN+rVV10. RPBE, rev-vdW-DF2 and HSE06 are single points on the r²SCAN+rVV10 structures and lattice, and of those only rev-vdW-DF2 has dispersion. The cell keeps the untreated lattice, so a modified layer can be strained. Energies have no zero-point, thermal or spin–orbit terms, and none is a barrier. Each slab's energy had a search for lower electronic states, spin-polarised ones included (a lighter one in HSE06). Each gas is the lowest of a few shapes, in each functional's own lowest spin, which needn't be the measured ground state.", "starting_surface": "Mg₄₈O₄₈, over 140.8 Å². The slab was cut from the bulk crystal, with 3 planes, of which the lowest is held. Its back is bare and relaxed.", "search": "Basin hopping with short anneals, on the learned potentials PET-MAD-XS and PET-MAD-S (1.6), which have no spin, tried 15,002 structures, with the added atoms on the surface, in its bonds and beneath it. From the lowest, 200 more were tried on another learned potential. The lowest structures at a neighbouring coverage (after a further search) and with other added elements were also tried here, first on a learned potential. The surface's own atoms could move, but none was added or lost beyond the exchange, which fixes only the net composition. A structure didn't count if a molecule had come off, if two like added atoms had bonded, if one lay among the held atoms, or if it stood over 6 Å above the starting top. DFT calculated 20 of them and relaxed 19, with PET-MAD-S choosing the optimiser's steps. The lowest in this cell needn't be the real surface's form, nor one that it can reach.", "known_errors": "This surface's values haven't been checked against measurements. On elemental metals, r²SCAN+rVV10 overbound 14 measured adatoms by a mean 12% of their bonds (0.41 eV), and RPBE erred by 5%. Against nine measured enthalpies of reactions among main-group gases, the bare electronic energies were off by a mean 2% (0.16 eV) in r²SCAN+rVV10, 8% in RPBE, 5% in rev-vdW-DF2 and 2% in HSE06. Against four of tungsten's fluorides, which also lack spin–orbit coupling, r²SCAN+rVV10 overbound by a mean 7% (0.9 eV). Removal energies haven't been checked against measurements, and aren't etch rates. They can jump by several eV between coverages, with how well the hole heals. Of about 1,600 whose remaining atoms another calculation also reached, a fifth were over 10% lower with the rest in its lowest known form. RPBE's removal energies can be far below the others'. In one test each on Si, TiN and HfO₂, relaxing the slabs in RPBE at its own volume raised them by 1, 5 and 19% (up to 0.65 eV), which closed under a fifth of that difference. A second search, twice as hard and from another seed, ended over 0.05 eV a cell above or below the first in 3 of 78 plain overlayers, and in 33 of 76 rebuilt layers. Those 33 differed by a median 3% of the mean reaction energy (0.04 eV), and four by over 10%. On the same structures and one k-point, VASP differed from our DFT code by a mean 0.7% in both 173 reaction energies (0.01 eV) and 100 removal energies (0.03 eV). Lower structures can still have been missed. A rebuilt layer's shift of levels depends on the structure that its search ended in, which all the methods share. In 76 such layers a second search moved it by a mean 22% (0.24 eV) in r²SCAN+rVV10, and by up to 2 eV, with a change of sign. It moved 78 plain overlayers' shifts by a mean 4%, and seven of those by 0.05 to 0.5 eV.", "lowest_structure_in_r²SCAN+rVV10": "Back bonds broken in the cell, besides those of the atoms that were exchanged: 3. Added atoms that lie beneath a neighbour: 1. Atoms other than H, N, O, S and halogens that lie over 1.2 Å from the starting places that they best match: 2 Mg (up to 6.8 Å; 1 lifted by over 1.5 Å, and at most 2.4). New bonds among the surface's own atoms: 1 Mg–O.", "reaction_energies_eV (negative is downhill)": [{"reaction": "O(surface) + 2 HBr(g) → 2 Br(surface) + H₂O(g)", "mean_from_the_starting_surface": {"r²SCAN+rVV10": -1.06, "RPBE": -0.53, "rev-vdW-DF2": -0.84, "HSE06": -0.9}, "methods_on_its_sign": "they agree", "mean_from_1_to_4_in_the_cell": {"r²SCAN+rVV10": -1.09, "RPBE": -0.56, "rev-vdW-DF2": -0.88, "HSE06": -0.91}}, {"reaction": "O(surface) + Br₂(g) → 2 Br(surface) + 1/2 O₂(g)", "mean_from_the_starting_surface": {"r²SCAN+rVV10": 0.38, "RPBE": 0.88, "rev-vdW-DF2": 0.7, "HSE06": 0.63}, "methods_on_its_sign": "they agree"}], "taking_off_an_atom": {"about": "The energy to take one atom of the surface into the gas, alone or with ligands from within 5 Å. PET-MAD-S ranked up to 12 unlike atoms that have enough within that reach, mostly with only their own and the nearest others, and DFT relaxed what the easiest of those left behind. That had no further search, so each value is an upper bound on its reaction's energy in this cell. A lone atom was taken from a modified site. Bonds and moves are net changes, since a like atom can drop into the hole. Only these products were tried.", "from_this_surface": [{"leaves_as": "MgBr₂(g)", "its_unpaired_electrons_in_r²SCAN+rVV10": 0, "energy_eV": {"r²SCAN+rVV10": 2.67, "RPBE": 1.3, "rev-vdW-DF2": 2.3, "HSE06": 1.96}, "methods_on_the_sign": "they agree", "bonds_cut": {"Mg–O": 1, "Mg–Br": 3}, "its_ligands": "It had 2 of its 2 ligands already.", "atoms_tried": 12, "largest_move_of_the_rest_Å": 0.34}]}, "the_modified_layer": {"about": "All in r²SCAN+rVV10, as means over each group. For the surface's own atoms, two numbers are the values before and after the modification. Bonds are judged by distance. A back bond joins two of the starting surface's atoms, other than H and terminal groups, and counts as broken once it's 25% longer or another atom has gone into it. ICOHP (more negative for a stronger covalent bond, and not a bond energy) and the bond order ICOBI come from our DFT code's own, still provisional projection, and compare only between bonds of the same elements. Bader's charges are left out where their basins are in doubt. Löwdin's depend on the projection, and show only trends.", "added_atoms": [{"atoms": "4 Br, bonded to 2 Mg", "height_over_those_Å": 1.54, "Bader_charge_e": -0.85, "Löwdin_charge_e": -0.66, "Br–Mg": {"length_Å": 2.627, "range_Å": [2.45, 2.92], "ICOHP_eV": -1.3, "ICOBI": 0.19}}, {"atoms": "3 Br, bonded to 3 Mg", "height_over_those_Å": 1.4, "Bader_charge_e": -0.86, "Löwdin_charge_e": -0.64, "Br–Mg": {"length_Å": 2.688, "range_Å": [2.53, 2.89], "ICOHP_eV": -1.09, "ICOBI": 0.15}}, {"atoms": "1 Br, bonded to 4 Mg, with at least one of those over 0.6 Å above it", "height_over_those_Å": 0.71, "Bader_charge_e": -0.89, "Löwdin_charge_e": -0.61, "Br–Mg": {"length_Å": 2.662, "range_Å": [2.53, 2.75], "ICOHP_eV": -1.01, "ICOBI": 0.13}}], "lowest_and_highest_added_atom_over_the_starting_top_Å": [0.52, 2.93], "mean_distance_to_the_nearest_like_added_atom_Å": {"Br": 3.62}, "the_surface's_atoms": [{"atoms": "8 Mg, bonded to 1 Br of the added atoms", "rise_Å": 0.07, "Bader_charge_e": [1.74, 1.73], "change_of_Löwdin_charge_e": -0.03, "back_bonds_an_atom": {"before": 5.1, "kept": 4.4, "lost_in_the_exchange": 0.8}, "kept_back_bonds": {"to": "O", "length_Å": [2.095, 2.083], "ICOHP_eV": [-1.37, -1.38], "ICOBI": [0.158, 0.152]}}, {"atoms": "2 Mg, bonded to 2 Br of the added atoms", "rise_Å": 0.15, "Bader_charge_e": [1.74, 1.73], "change_of_Löwdin_charge_e": -0.04, "back_bonds_an_atom": {"before": 5.0, "kept": 3.5, "lost_in_the_exchange": 1.5}, "kept_back_bonds": {"to": "O", "length_Å": [2.093, 2.069], "ICOHP_eV": [-1.35, -1.4], "ICOBI": [0.158, 0.163]}}, {"atoms": "2 Mg, bonded to 3 Br of the added atoms", "rise_Å": 1.11, "Bader_charge_e": [1.74, 1.73], "change_of_Löwdin_charge_e": -0.04, "back_bonds_an_atom": {"before": 5.0, "kept": 2.0, "broken": 1.0, "lost_in_the_exchange": 2.0}, "kept_back_bonds": {"to": "O", "length_Å": [2.098, 2.029], "ICOHP_eV": [-1.41, -1.37], "ICOBI": [0.17, 0.168]}}, {"atoms": "1 lifted Mg, bonded to 3 Br of the added atoms", "rise_Å": 2.44, "Bader_charge_e": [1.74, 1.69], "change_of_Löwdin_charge_e": -0.08, "back_bonds_an_atom": {"before": 5.0, "kept": 0.0, "broken": 1.0, "lost_in_the_exchange": 4.0, "new": {"O": 1.0}}}], "broken_back_bonds_in_the_cell": 3}, "levels_eV": {"about": "The edges are the highest filled and lowest empty levels on the mesh, from the vacuum over the top face. The whole slab's are often states of its untreated back, so the upper half's take only levels with a third or more of their weight above about the starting slab's middle, and can jump by 1 eV or more as a level crosses that share. They are a thin slab's, which may be surface states, and aren't the bulk's ionisation energy or electron affinity.", "edges": {"r²SCAN+rVV10": {"before": {"whole_slab": [-5.46, -1.36], "upper_half": [-5.46, -1.36]}, "after": {"whole_slab": [-7.24, -3.59], "upper_half": [-7.24, -2.78]}}, "HSE06": {"before": {"whole_slab": [-6.11, -1.23], "upper_half": [-6.11, -1.23]}, "after": {"whole_slab": [-7.75, -3.54], "upper_half": [-7.75, -2.69]}}}, "rise_of_the_vacuum_level_over_the_held_atoms'_potential": {"r²SCAN+rVV10": 2.33, "RPBE": 2.28, "rev-vdW-DF2": 2.19, "HSE06": 2.42}}, "other_structures": {"others_that_r²SCAN+rVV10_relaxed_to_within_0.01_to_0.2_eV_a_cell": 7, "some_with_other_sites_or_bonds (which needn't be the next lowest)": [{"r²SCAN+rVV10_energy_above_this_one_eV_a_cell": 0.02, "added_atoms": "4 Br bonded to 3 Mg; 3 Br bonded to 2 Mg; 1 Br bonded to 4 Mg, with at least one of those over 0.6 Å above it. Broken bonds of the surface's own: 3. New ones: 1."}, {"r²SCAN+rVV10_energy_above_this_one_eV_a_cell": 1.97, "added_atoms": "4 Br bonded to 2 Mg; 4 Br bonded to 4 Mg. Broken bonds of the surface's own: 0."}]}, "structure": {"about": "Relaxed in r²SCAN+rVV10, in Cartesian Å, and without its 32 deepest atoms.", "cell": [[11.866, 0.0, 0.0], [0.0, 11.866, 0.0], [0.0, 0.0, 24.0]], "added": ["Br 11.41 2.34 9.18", "Br 8.28 5.63 9.07", "Br 0.40 6.16 9.01", "Br 8.63 11.73 8.84", "Br 0.96 9.94 8.25", "Br 4.84 1.97 8.17", "Br 4.34 10.50 7.31", "Br 1.72 1.06 6.76"], "others": ["Mg 10.44 4.57 8.64", "Mg 11.13 11.87 7.40", "Mg 6.54 0.05 7.22", "O 10.36 4.43 6.55", "Mg 8.83 5.96 6.37", "Mg 0.02 5.96 6.36", "Mg 3.00 3.21 6.36", "Mg 11.76 2.97 6.34", "Mg 2.92 8.64 6.34", "Mg 11.67 8.78 6.32", "Mg 6.07 3.09 6.26", "O 10.32 10.36 6.25", "O 10.32 1.47 6.24", "O 4.45 7.38 6.23", "Mg 8.86 8.90 6.23", "Mg 6.03 8.81 6.23", "O 1.47 4.43 6.22", "Mg 8.87 2.93 6.22", "Mg 5.95 5.93 6.22", "O 7.38 10.35 6.21", "O 10.31 7.38 6.21", "Mg 2.94 5.92 6.20", "O 7.41 1.51 6.20", "O 4.47 4.50 6.19", "O 7.39 7.41 6.19", "O 1.46 7.40 6.16", "O 7.43 4.47 6.15", "Mg 8.87 11.84 6.12", "O 2.94 8.98 4.27", "O 2.98 2.90 4.24", "O 11.86 2.95 4.21", "O 0.02 8.93 4.19", "O 5.87 2.93 4.17", "Mg 10.41 1.43 4.17", "Mg 10.41 10.41 4.16", "O 5.86 8.92 4.16", "Mg 1.45 4.43 4.16", "Mg 10.34 7.39 4.15", "O 11.83 5.90 4.15", "Mg 7.35 10.41 4.15", "Mg 7.36 1.44 4.15", "Mg 1.43 7.41 4.14", "O 8.91 2.97 4.14", "Mg 4.44 7.41 4.14", "Mg 4.45 4.44 4.12", "O 8.90 5.91 4.12", "O 8.88 8.89 4.12", "Mg 7.42 7.40 4.12", "Mg 7.43 4.46 4.11", "Mg 10.36 4.45 4.11", "O 2.95 5.93 4.11", "O 8.87 11.86 4.11", "O 5.92 5.93 4.10", "Mg 1.48 1.41 4.10", "Mg 4.42 10.44 4.07", "O 5.86 0.00 4.07", "O 2.96 11.85 4.04", "O 0.02 11.85 4.04", "Mg 1.46 10.45 4.04", "Mg 4.42 1.41 4.03"]}, "run_times": ["r²SCAN+rVV10 relaxation of the starting surface in our DFT code, with other functionals' single points (96 atoms): 592 s on 16 vCPUs (AMD EPYC).", "r²SCAN+rVV10 relaxations of a gas in our DFT code, with other functionals' single points, 5 runs (2 to 3 atoms): 143 to 800 s each on 8 vCPUs (AMD EPYC).", "relaxations with the treatment undone, on the learned potential PET-MAD-S (1.6): 132 s on 16 vCPUs (AMD EPYC 9755).", "HSE06 single points in our DFT code, from r²SCAN+rVV10's states (96 atoms): 1,001 s on 32 vCPUs (AMD EPYC 9755).", "basin hopping on the learned potentials PET-MAD-XS and PET-MAD-S (1.6), 5 runs (100 atoms): 1,428 to 2,054 s each on 16 vCPUs (AMD EPYC, Intel Xeon).", "random changes to structures, with no calculation: 9 s on 4 vCPUs (AMD EPYC).", "relaxations with a learned potential, and not DFT, 5 runs (100 atoms): 1 to 20 s each on one shared H100.", "r²SCAN+rVV10 relaxations of a coverage's candidates in our DFT code, with other functionals' single points (100 atoms): 3,139 s on 16 vCPUs (Intel Xeon).", "r²SCAN+rVV10 relaxations of the surfaces that products leave behind, in our DFT code, with other functionals' single points (97 atoms): 1,069 s on 16 vCPUs (Intel Xeon).", "HSE06 single points in our DFT code, from r²SCAN+rVV10's states (100 atoms): 56 s on one H100."]}